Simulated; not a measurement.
{"formula": "Pt3V2Se8", "space_group": "Pbam", "property": "electric field gradients and quadrupole couplings", "method": {"name": "r²SCAN", "program": "dft", "known_error": "In our tests on 74 crystals, 83 quadrupole couplings of various elements lay typically 10% from the measured ones, and within 25% four times in five, though small ones can be far off."}, "notes": ["The gradients are for atoms at rest. Vzz is the tensor's principal value of largest size. A coupling is the size of eQVzz/h, for the isotope's tabulated quadrupole moment Q (Stone, IAEA, INDC(NDS)-0833, 2021). A site's number counts its element's sites in the structure's order.", "Spin–orbit coupling is left out, which can move the gradients at and beside Pt. In our tests it moved some heavy elements' by next to nothing, and Bi's in Bi₂Se₃ by over half."], "caution": "Some of these results are doubtful; see the notes after them.", "values": {"sites": {"Pt1": {"Vzz_1e21_V_per_m2": null}, "Pt2": {"Vzz_1e21_V_per_m2": null}, "V": {"Vzz_1e21_V_per_m2": -3.75, "asymmetry": 0.96, "Vzz_axis": "at 44° to its shortest bond (to Se)", "isotope": "51V", "quadrupole_coupling_size_MHz": 4.71, "highest_NQR_line_MHz": 0.91}, "Se1": {"Vzz_1e21_V_per_m2": -9.39, "asymmetry": 0.94}, "Se2": {"Vzz_1e21_V_per_m2": 9.2, "asymmetry": 0.9}, "Se3": {"Vzz_1e21_V_per_m2": -10.6, "asymmetry": 0.88}, "Se4": {"Vzz_1e21_V_per_m2": -11.2, "asymmetry": 0.73}}}, "structure": {"cell": {"a": 10.767, "b": 14.961, "c": 3.55}, "sites": [["Pt", "2a", 0, 0, 0], ["Pt", "4g", 0.135, 0.276, 0], ["V", "4h", 0.2056, 0.8726, 0.5], ["Se", "4g", 0.0408, 0.8407, 0], ["Se", "4g", 0.2262, 0.994, 0], ["Se", "4h", 0.0652, 0.3777, 0.5], ["Se", "4h", 0.2376, 0.709, 0.5]], "relaxed_in": "r²SCAN", "starting_structure": "a guess, made by putting other elements into another crystal's structure, and relaxing or resizing it with learned potentials"}, "ground_state": {"method": "r²SCAN", "program": "dft", "energy_above_hull_meV_per_atom": 56, "magnetic_order": "none"}, "notes_on_the_results": {"notes": ["In 10²¹ V/m², Vzz comes out as +8.82 (asymmetry 0.91) at Pt1 and −9.39 (asymmetry 0.66) at Pt2. That isn't given as a value, since it's what is left of large parts that cancel, on which our codes have disagreed.", "By Löwdin's projections, V's d orbitals hold 3.82 electrons, and dxy + dx²−y² − (dxz + dyz)/2 − dz² is −0.13, with z along the axis of Vzz. These counts move charge from anions to cations, so they compare only between sites with like neighbours, and to about 0.03 electron. A positive imbalance makes Vzz more positive, but uneven p orbitals, which aren't counted, often outweigh it.", "Where the asymmetry is near 1, Vzz's sign and axis say little.", "The remaining notes are on the crystal's structure and ground state.", "In r²SCAN, a gap as narrow as this crystal's is often half the real one, or less."]}, "run_times": {"this_property": ["r²SCAN single point with electric field gradients (26 atoms, 72 k-points): 52 s on 16 vCPUs (Intel Xeon).", "r²SCAN single point (26 atoms, 72 k-points): 48 s on 16 vCPUs (Intel Xeon).", "Together these used 27 vCPU-minutes."]}}